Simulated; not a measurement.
{"series": "Cr on Ga in GaAs", "what_changes": "the dopant's concentration, and with it the shape of its ordered array", "about": "These values are gathered from the members' own records, and the series may have further members that aren't given here. A pair of members is compared in the methods that have both. The methods disagree on it if two put it in opposite orders, each by more than any stated margin, and it's otherwise too close to tell if one is within that margin. Signs are counted likewise. A percentage is null where the mean size is within the margin. Agreement between methods doesn't show that they're right.", "quantities": [{"quantity": "free electrons for each dopant, with holes negative", "methods_and_checks": ["Plane-wave PAW calculations in VASP 6.6.1 (our patched build) of ordered supercells with the undoped lattice, on r²SCAN's structures (with rVV10 in a layered host), with no spin–orbit coupling. Our own script unfolds their bands onto the host's."], "members": [{"member": "1.56% of the Ga sites (3.4×10²⁰ cm⁻³)", "note": "In r²SCAN, TASK and LAK it has a moment. In r²SCAN, TASK and LAK a band edge isn't well defined.", "r²SCAN": 0.0, "TASK": 0.0, "LAK": 0.0}, {"member": "3.12% of the Ga sites (6.9×10²⁰ cm⁻³)", "note": "In r²SCAN, TASK and LAK it has a moment. In r²SCAN, TASK and LAK a band edge isn't well defined.", "r²SCAN": 0.0, "TASK": 0.0, "LAK": 0.0}, {"member": "6.25% of the Ga sites (1.4×10²¹ cm⁻³)", "note": "In HSE06, r²SCAN, TASK and LAK it has a moment. In HSE06, r²SCAN, TASK and LAK its carriers are neither clearly free nor clearly bound. In HSE06, r²SCAN, TASK and LAK a band edge isn't well defined."}], "agreement": {"margin": 0.15, "all methods": {"on_each_member's_sign": {"agree": 0, "disagree": 0, "too_close_to_tell": 2}, "on_each_pair's_order": {"agree": 0, "disagree": 0, "too_close_to_tell": 1}}, "TASK against r²SCAN": {"on_each_member's_sign": {"agree": 0, "disagree": 0, "too_close_to_tell": 2}, "on_each_pair's_order": {"agree": 0, "disagree": 0, "too_close_to_tell": 1}, "mean_difference": 0.0, "mean_absolute_difference_as_percent_of_the_mean_size": null, "mean_absolute_difference_in_changes_between_members_as_percent_of_their_mean_size": null}, "LAK against r²SCAN": {"on_each_member's_sign": {"agree": 0, "disagree": 0, "too_close_to_tell": 2}, "on_each_pair's_order": {"agree": 0, "disagree": 0, "too_close_to_tell": 1}, "mean_difference": 0.0, "mean_absolute_difference_as_percent_of_the_mean_size": null, "mean_absolute_difference_in_changes_between_members_as_percent_of_their_mean_size": null}}}, {"quantity": "the lattice's mean linear strain over the dopants' density, in Å³", "methods_and_checks": ["r²SCAN in VASP 6.6.1 (our patched build): the stress of an ordered supercell, relaxed at the undoped lattice, over the host's stiffness. Against measured lattices, for 17 dopants in Si, Ge, diamond, GaAs, GaSb and two oxides, the median error in the strain over the dopants' density was 0.25 Å³, or 9%, with every sign right, which passed our check. In those oxides, Nb's in SrTiO₃ was 1% too large, and Sn's in In₂O₃ 37% too small. It has no layered host."], "members": [{"member": "1.56% of the Ga sites (3.4×10²⁰ cm⁻³)", "note": "In r²SCAN, TASK and LAK it has a moment. In r²SCAN, TASK and LAK a band edge isn't well defined.", "r²SCAN": 0.41}, {"member": "3.12% of the Ga sites (6.9×10²⁰ cm⁻³)", "note": "In r²SCAN, TASK and LAK it has a moment. In r²SCAN, TASK and LAK a band edge isn't well defined.", "r²SCAN": 0.4}, {"member": "6.25% of the Ga sites (1.4×10²¹ cm⁻³)", "note": "In HSE06, r²SCAN, TASK and LAK it has a moment. In HSE06, r²SCAN, TASK and LAK its carriers are neither clearly free nor clearly bound. In HSE06, r²SCAN, TASK and LAK a band edge isn't well defined.", "r²SCAN": 0.41}]}]}